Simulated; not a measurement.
{"property": "how strain changes a point defect's energies", "host": "orthorhombic NiSi", "formula": "NiSi", "defect": "Au on a site of Ni", "symbol": "Au_Ni", "method": "Plane-wave PAW DFT, in a supercell of 96 sites with 4×4×4 k-points, Methfessel–Paxton smearing of 0.2 eV and the defect's own symmetry, at 0 K and without vibrations, dispersion or spin–orbit coupling. It started on that site and was rattled and relaxed, and no other site was searched. PBEsol relaxed the atoms to 0.005 eV/Å without strain, and to 0.01 at each strain of the series. r²SCAN and RPBE each moved the atoms again, without strain. Each method has its own lattice and elastic constants, and its cutoff's middle is 390 eV in PBEsol, 570 eV in r²SCAN and 390 eV in RPBE. Each relaxed cell was searched for lower electronic states of that symmetry. A strained one starts from the unstrained structure and magnetic order, so another form may come lower under strain. Dipoles come from the stress less the perfect supercell's, averaged over the defect's own symmetry.", "known_error": "On about 4×4×4 k-points the main method (PBEsol, or RPBE in Fe, Co and Ni) missed 63 measured volumes of solutes and vacancies in elemental metals by just over 25% of their mean size on average, with every clear sign right, which narrowly fails a mark that was set beforehand. It was worst in iron and for both vacancies that were checked, whose contractions came out about twice the measured ones. No compound was checked. The series' departures from straight lines depend on the k-mesh, and are unsure.", "definitions": "Strain and stress are positive in tension. The conventional cell's a lies along x and its b in the plane of x and y, and tensors are listed as xx, yy, zz, yz, xz and xy. The elastic dipole is minus the formation energy's slope in the strain, with the atoms' chemical potentials fixed. The relaxation volume is that energy's slope in the pressure, where 1 Å³ is 6.24 meV/GPa. It's the crystal's change of volume at a fixed number of sites. An atom's listed neighbours are only its nearest, and may leave out bonds that are over about a tenth longer. Under biaxial strain the crystal is a film on the named plane with a free face, and under uniaxial stress a bar along the named direction with free sides, both by linear elasticity.", "notes": ["In this host the slopes under biaxial strain or uniaxial stress depend on the k-mesh, and are rough. In four repeats on a finer k-mesh in this host, a slope under biaxial strain or uniaxial stress moved by 12 to 43% of its record's largest."], "host_crystal": {"space_group": "Pnma", "a_b_c_Å": {"PBEsol": [5.099, 3.359, 5.511], "r²SCAN": [5.111, 3.345, 5.568], "RPBE": [5.213, 3.378, 5.667]}, "volume_per_atom_Å3": {"PBEsol": 11.8, "r²SCAN": 11.9, "RPBE": 12.48}, "bulk_modulus_GPa": {"PBEsol": 182, "r²SCAN": 179, "RPBE": 156}, "elastic_constants_in_PBEsol_GPa": {"C11": 294, "C12": 178, "C13": 100, "C22": 244, "C23": 165, "C33": 246, "C44": 119, "C55": 142, "C66": 141}}, "structure_in_PBEsol": {"point_group_within_0.04_Å": "m", "in_words": "One Au has 6 Si at 2.41 to 2.56 Å and 2 Ni at 2.65 to 2.67 Å, and lies on a site of Ni, which in the perfect crystal has 6 neighbours at a mean 2.33 Å.", "nearest_atoms_Å": ["Au 0.00 0.00 0.00", "Si -1.77 0.00 -1.64", "Si -0.98 -1.80 1.34", "Si -0.98 1.80 1.34", "Si 1.70 1.76 -0.61", "Si 1.70 -1.76 -0.61", "Si 0.97 0.00 2.37", "Ni -2.56 0.00 0.70", "Ni 2.58 0.00 0.70"]}, "Bader_charges_and_volumes_in_PBEsol": "Au -1.18 e and 19.0 Å³; the perfect host's Ni -0.57 e and 12.2 Å³; the perfect host's Si +0.57 e and 11.4 Å³", "elastic_dipole_eV": {"PBEsol": [11.8, 11.7, 9.5, 0.0, -0.6, 0.0], "r²SCAN": [12.2, 12.0, 9.4, 0.0, -0.7, 0.0], "RPBE": [10.7, 10.7, 8.4, 0.0, -0.6, 0.0]}, "relaxation_volume_Å3": {"PBEsol": 9.4, "r²SCAN": 9.8, "RPBE": 10.0}, "slopes_of_the_formation_energy": {"meV_per_%_of_biaxial_strain": {"(0 0 1)": {"PBEsol": -133, "r²SCAN": -149, "RPBE": -131}}, "meV_per_%_of_strain_under_uniaxial_stress": {"[1 0 0]": {"PBEsol": -35, "r²SCAN": -38, "RPBE": -27}}}, "agreement_of_the_methods": "Each of the defect's volumes and slopes has 3 methods. Of the 3 that aren't close to zero, they agree on every sign, and their range is a median 12% of the largest size.", "series_in_PBEsol": {"hydrostatic_pressure": {"volume_change_%": [-1.5, 0.0, 1.5], "pressure_GPa": [2.82, 0.0, -2.63], "defect": {"change_in_formation_energy_meV": [163, 0, -156], "mean_distance_from_Au_to_its_6_nearest_Si_Å": [2.473, 2.484, 2.495]}}, "biaxial_strain_on_(0 0 1)": {"strain_%": [-2.0, -1.0, 0.0, 1.0, 2.0], "stress_GPa": [-6.68, -3.2, 0.0, 2.91, 5.59], "volume_change_per_unit_strain": 0.92, "defect": {"change_in_formation_energy_meV": [279, 137, 0, -126, -238], "mean_distance_from_Au_to_its_6_nearest_Si_Å": [2.468, 2.476, 2.484, 2.492, 2.501]}}, "uniaxial_stress_along_[1 0 0]": {"strain_%": [-1.0, 0.0, 1.0], "stress_GPa": [-1.74, 0.0, 1.46], "volume_change_per_unit_strain": 0.32, "defect": {"change_in_formation_energy_meV": [36, 0, -35], "mean_distance_from_Au_to_its_6_nearest_Si_Å": [2.482, 2.484, 2.486]}}}, "run_times": ["PBEsol relaxation, in the DFT code (96 atoms): 25 s on 32 vCPUs (AMD EPYC).", "PBEsol relaxation and search for lower states of the perfect supercell, in the DFT code (96 atoms): 40 s on 32 vCPUs (AMD EPYC).", "PBEsol relaxation and search for lower states, in the DFT code (96 atoms): 175 s on 32 vCPUs (Intel Xeon).", "PBEsol relaxations and searches for lower states under strain of the perfect supercell, in the DFT code, 3 runs (96 atoms): 86 to 167 s each on 32 vCPUs (AMD EPYC).", "PBEsol relaxations and searches for lower states under strain, in the DFT code, 3 runs (96 atoms): 514 to 892 s each on 32 vCPUs (Intel Xeon).", "r²SCAN relaxation and search for lower states of the perfect supercell, in the DFT code (96 atoms): 93 s on 32 vCPUs (AMD EPYC).", "r²SCAN relaxation and search for lower states, in the DFT code (96 atoms): 281 s on 32 vCPUs (AMD EPYC).", "RPBE relaxation and search for lower states of the perfect supercell, in the DFT code (96 atoms): 44 s on 32 vCPUs (AMD EPYC).", "RPBE relaxation and search for lower states, in the DFT code (96 atoms): 242 s on 32 vCPUs (Intel Xeon)."]}